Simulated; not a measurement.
{"title": "Selective deposition: binding and first reactions of Hf(OtBu)₄ [tetrakis(tert-butoxo)hafnium] on amorphous Ta₂O₅ with 4.7 OH per nm²", "notation": "A star marks what is bound to the surface. OtBu is tert-butoxo.", "series": [{"series": "Selective deposition: Hf(OtBu)₄ [tetrakis(tert-butoxo)hafnium] on each surface", "what_changes": "the surface"}, {"series": "Selective deposition: each precursor on amorphous Ta₂O₅ with 4.7 OH per nm²", "what_changes": "the precursor"}], "method": {"slab": "The slab was cut from a glass that the learned potential PET-MAD-S 1.6 quenched from the melt, and that r²SCAN+rVV10 relaxed to zero stress. Its lower part is held, and carries three split water molecules. That potential placed the water, and annealed the slab, and r²SCAN+rVV10 then chose among several forms. For this record DFT relaxed all but the 49 held atoms of the slab's 102 (Ta₂₄H₁₂O₆₆), in a periodic cell of 11.13 by 11.42 Å at 92° (1.27 nm²) that is 35 Å high.", "dft": "Plane-wave PAW DFT, with a cutoff of 540 eV (around which the plane waves fade out), the Γ point alone, Gaussian smearing of 0.01 eV and a dipole correction. Each gas is one molecule in a box, at the same cutoff. Structures were converged on r²SCAN+rVV10's own forces, to 0.03 eV/Å unless a doubt says otherwise, by our optimiser, in which a learned potential only chooses the next point. Each energy is then a single point with a search for lower electronic states, magnetic ones included. The values in HSE06-D3(BJ), optB88-vdW, rev-vdW-DF2 and ωB97M-V are such single points on r²SCAN+rVV10's structures, and not those methods' own minima or saddles.", "search_for_poses": "Poses of the whole molecule were proposed by the learned potential PET-MAD-S 1.6.0 and another learned potential, from 240 starts and by brief heating. DFT relaxed 6 of the lowest. The bound state is the lowest that stayed whole, of those and of the reactions' own starts, and a lower one may exist.", "search_for_reactions": "The sorts of reaction were chosen by rule, from the molecule's groups and the face's sites. Each was searched with the potential PET-MAD (PET-MAD-S 1.6, learned from r²SCAN without spin), with D3(BJ) added, from many docked starts at a few sites of each kind and from the lowest poses, by climbing from half-made bonds and by driving them. A second search with a learned potential proposed further paths. DFT followed the likeliest paths of the likeliest sorts, going by their tops and by how firmly their products are held. A product is its own path's, and a lower one may lie at another site. A saddle has a negative curvature in DFT, and was followed down on both sides. No barrier was searched for between the gas, the bound state and a path's own start. A lower path, or another reaction altogether, may exist.", "warnings": "The optimiser's points go through the program's interface for dynamics, which can warn of a trajectory's energy whenever the search jumps to an unrelated structure. A real change of electronic state at a given structure shows against its single point, and is then listed as a doubt.", "states": "All of these are r²SCAN+rVV10's, unless a key names another method. An atom's number is its place in the cell, and a bonded neighbour is any atom within about 1.3 times the sum of the covalent radii, which at a saddle can be a mere contact. Energies count from the surface before the step, with any arriving gas far away. An imaginary wavenumber is from DFT's curvature along a direction that the optimiser's model gave, so its size is a lower limit. A slab's gap and edges are those of the whole thin slab at its k-points, surface states and underside included, so they aren't the material's own. Where a molecule has no bound empty level, its LUMO is a state of its box. The dipole is the whole cell's, and is positive where its positive end is on top. Lists of vibrations hold the other atoms still, and so can give a smaller imaginary one. Positions are those of the molecule and the atoms that hold it, with the vacuum along +z."}, "known_errors": ["This method's transition states missed our check against measurements: r²SCAN+rVV10 put 18 of 19, mostly of small molecules on silicon and metals, lower against the gas than experiments do, and was off by 0.38 eV on average (76% of their mean size, or 3.7 decades in a rate at 250 °C), and rev-vdW-DF2 by 0.30 eV (59%). A second check judged r²SCAN+rVV10's mean errors by pass marks that we fixed beforehand. Its measurements are mostly of small molecules, and its desorptions mostly of weakly bound ones, near 200 K. The 55 free-energy barriers to desorption from metals were 22% off, mostly too high, which passes, but is no better than guessing one value for all (rev-vdW-DF2 was 30% off, mostly too low, and misses). Without Au and Ag r²SCAN+rVV10's error is 32%, which would miss. The 31 on bare oxides and graphite were 18% off, which passes (rev-vdW-DF2 was 29% off, and misses). The 20 prefactors of desorption were 1.5 decades off, mostly too high, which only just passes, but is no better than guessing one value for all. The 16 free-energy barriers to a first reaction on metals were 26% off, mostly too low, which misses (rev-vdW-DF2 was 26% off, mostly too low, and misses). The 14 free-energy barriers to a layer's decomposition on metals were 51% off, mostly too high, which misses, and is no better than guessing one value for all (rev-vdW-DF2 was 50% off, and misses). The worst was four times too high, in a perfect layer that left its fragments no free site, and 3 more layers gave no value. The 10 chances that a precursor reacts at a collision were 4.2 decades off, too high in 8, which misses, and is no better than guessing one value for all (rev-vdW-DF2 was 4.0 decades off, too high in 8, and misses). About half of those references are our estimates from the dose that saturates a face, whereas the calculation is for its best site. The 12 chances that H₂ or CH₄ reacts at a collision with a metal were 1.6 decades off, too high in 12, which passes (rev-vdW-DF2 was 1.0 decades off, too high in 10, and passes). The 43 full layers' densities were 27% off, which misses. On metals the outcome was right for 42 of 43 molecules that react on heating, and 18 of 27 that leave whole, which misses. Another 5 of its slowest cases hadn't ended. No rate was checked for a precursor of Mo, Ru or Hf, on a native oxide, or for any precursor on a layer.", "In r²SCAN+rVV10, 39 bound states moved by 0.02 eV on average (1% of the binding), and by 0.2 eV at most. The tops of 34 fastest reactions moved by 0.11 eV (11% of the barrier): four were lower by 0.1 to 0.5 eV, and three were higher, the worst by 0.8 and 1.2 eV. Once a slower reaction's top fell by 0.5 eV, which made it the fastest. Both searches share their potentials and their rules for sites, so they can miss the same path.", "Outside the rates, energies are electronic ones, extrapolated to no smearing, with no zero-point, thermal or entropy terms and no spin–orbit coupling. They hold for this slab and coverage, and the slab's size wasn't varied for this case.", "The face is one ideal slab, without steps, defects or impurities other than any that its description names, and it carries one such molecule in each cell.", "These are calculated steps on ideal slabs, and no forecast of whether or where a film grows, even where the methods agree. A rule that we built on such steps called 22 of 50 published cases of selective deposition rightly (44%), where always saying “no selectivity” gets 25.", "The Ta₂O₅ slab isn't in its lowest form. The values here count from the slab as it was prepared, unless they say otherwise."], "doubts": ["This is one patch of 1.3 nm² of one glass, whose sites differ from each other and from other patches'.", "Some of these results are doubtful; see the notes after them."], "binding": {"value": {"quantity": "adsorption energy, which is negative where it binds. With its sign turned it's the barrier to desorption, if none lies in the way of adsorption", "eV": {"r²SCAN+rVV10": -2.42, "HSE06-D3(BJ)": -2.51, "optB88-vdW": -2.67, "rev-vdW-DF2": -2.02, "ωB97M-V": -2.58}, "agreement": "The slab's 5 methods with dispersion agree on the sign, and span 0.65 eV, or 27% of r²SCAN+rVV10's value."}, "relaxed_poses_above_the_lowest_in_r²SCAN+rVV10_eV": "0.00 (it reacted), 0.01 (it reacted), 0.03, 0.05, 0.08 (it reacted), 0.08. These are the relaxations' own energies, before any search for a lower magnetic state.", "held_by": "1 bond between its O and the face's Ta and 1 bond between its Hf and the face's O", "shortest_distances_Å": {"its O to the face's Ta": 2.03, "its Hf to the face's O": 2.12}, "its_most_stretched_bond": "Hf–O, by 20%", "states": {"the surface alone": {"bonded_neighbours_Å": {"Ta72": "O56 1.88, O82 1.89, O68 1.90, O66 1.91, O63 2.05", "O82": "H99 0.96, Ta72 1.89"}, "bader_charges_e": {"Ta72": 2.99, "O82": -1.19}, "gap_eV": {"r²SCAN+rVV10": 3.77, "HSE06-D3(BJ)": 4.87}, "band_edges_from_the_vacuum_eV": {"r²SCAN+rVV10": {"highest_filled": -6.63, "lowest_empty": -2.87}, "HSE06-D3(BJ)": {"highest_filled": -7.41, "lowest_empty": -2.54}}, "dipole_e_Å": 0.37}, "the free molecule": {"bonded_neighbours_Å": {"Hf103": "O108 1.92, O150 1.92, O122 1.92, O136 1.92", "O150": "C147 1.41, Hf103 1.92"}, "bader_charges_e": {"Hf103": 2.64, "O150": -1.27}, "homo_lumo_gap_eV": {"r²SCAN+rVV10": 5.77, "HSE06-D3(BJ)": 6.29}}, "the bound molecule": {"bonded_neighbours_Å": {"Ta72": "O56 1.92, O68 1.92, O66 1.93, O150 2.03, O63 2.06, O82 2.09", "O82": "H99 0.96, Ta72 2.09, Hf103 2.12", "Hf103": "O136 1.92, O122 1.92, O108 1.94, O82 2.12, O150 2.29", "O150": "C147 1.49, Ta72 2.03, Hf103 2.29"}, "bader_charges_e": {"Ta72": 3.04, "O82": -1.27, "Hf103": 2.66, "O150": -1.2, "sum over the atoms from the gas": 0.14}, "gap_eV": {"r²SCAN+rVV10": 3.32, "HSE06-D3(BJ)": 4.39}, "dipole_e_Å": 0.4}}, "vibrations": {"method": "r²SCAN+rVV10, harmonic, with imaginary wavenumbers written as negative", "moving_atoms": "C16H37HfO5", "zero_point_energy_less_the_reactants_eV": 0.12, "wavenumbers_per_cm": [3776, 3146, 3128, 3123, 3108, 3107, 3104, 3104, 3099, 3097, 3097, 3097, 3096, 3094, 3093, 3092, 3092, 3091, 3091, 3090, 3089, 3089, 3087, 3083, 3082, 3030, 3022, 3019, 3019, 3018, 3015, 3012, 3012, 3010, 3007, 3006, 3004, 1519, 1510, 1504, 1499, 1497, 1494, 1492, 1491, 1491, 1487, 1485, 1483, 1482, 1477, 1475, 1472, 1470, 1468, 1467, 1461, 1460, 1459, 1458, 1456, 1410, 1406, 1405, 1401, 1383, 1379, 1378, 1377, 1377, 1375, 1375, 1368, 1264, 1261, 1256, 1253, 1252, 1251, 1250, 1248, 1218, 1194, 1188, 1177, 1052, 1050, 1046, 1044, 1043, 1042, 1042, 1041, 1040, 1012, 988, 957, 956, 954, 951, 927, 917, 916, 914, 912, 911, 907, 907, 877, 848, 796, 791, 790, 774, 594, 568, 558, 539, 530, 518, 506, 482, 479, 474, 472, 469, 465, 459, 451, 387, 372, 366, 364, 363, 351, 345, 344, 307, 303, 302, 301, 290, 289, 280, 279, 273, 264, 261, 253, 240, 233, 226, 222, 219, 191, 181, 170, 163, 135, 115, 105, 93, 90, 75, 69, 66, 59, 57, 51, 45, 38, 37, 35, 27, 26, 17, -8]}, "positions_Å": "O56 9.26 3.10 14.66; O63 8.37 5.71 15.22; O66 6.37 4.30 15.36; O68 7.47 2.05 16.33; Ta72 8.13 3.84 16.03; O82 10.03 3.97 16.87; H99 10.77 3.70 16.30; Hf103 9.93 3.45 18.92; C104 9.14 -0.12 20.18; C105 8.78 1.16 20.94; C106 9.74 1.38 22.11; C107 7.34 1.08 21.43; O108 8.90 2.26 20.06; H109 9.04 -1.00 20.82; H110 8.48 -0.22 19.32; H111 10.18 -0.06 19.84; H112 10.77 1.46 21.74; H113 9.69 0.55 22.82; H114 9.49 2.30 22.63; H115 7.06 2.02 21.92; H116 7.21 0.26 22.14; H117 6.67 0.92 20.58; C118 12.91 5.47 20.19; C119 11.54 6.04 19.86; C120 11.54 6.66 18.47; C121 11.09 7.05 20.91; O122 10.59 4.97 19.88; H123 13.19 4.72 19.46; H124 13.67 6.27 20.18; H125 12.91 5.01 21.18; H126 12.21 7.53 18.42; H127 11.88 5.94 17.72; H128 10.53 6.99 18.20; H129 10.11 7.45 20.65; H130 11.04 6.58 21.89; H131 11.79 7.89 20.96; C132 13.34 2.29 17.13; C133 12.41 1.46 18.01; C134 11.69 0.41 17.17; C135 13.20 0.81 19.14; O136 11.45 2.33 18.59; H137 14.19 1.69 16.79; H138 12.81 2.68 16.26; H139 13.74 3.14 17.70; H140 11.10 0.88 16.38; H141 11.03 -0.18 17.80; H142 12.41 -0.27 16.69; H143 13.95 0.13 18.74; H144 13.71 1.58 19.73; H145 12.54 0.25 19.80; C146 5.79 3.55 18.76; C147 6.80 4.69 18.78; C148 7.26 5.00 20.20; C149 6.23 5.95 18.15; O150 7.99 4.27 18.00; H151 5.42 3.37 17.75; H152 6.25 2.63 19.14; H153 4.94 3.80 19.39; H154 6.41 5.35 20.78; H155 8.02 5.79 20.19; H156 7.68 4.12 20.68; H157 5.74 5.74 17.20; H158 7.01 6.69 17.99; H159 5.47 6.38 18.81"}, "reactions": [{"sort": "exchange of its OtBu with the face's O–H", "equation": "O–H* + Hf(OtBu)₄ → O–Hf(OtBu)₃* + tBuOH", "reacting_bonds": {"where_the_path's_search_began": "at an OH bonded to one Ta, with the proton of a neighbour, an OH bonded to one Ta", "bonds_to_form": ["H98–O122", "Hf103–O100"], "bonds_to_break": ["O97–H98"], "pairs_that_the_search_drew_together": ["H101–O97"], "bonds_free_to_break_or_stay": ["Hf103–O122", "O100–H101"]}, "outcome": "One saddle was found on the path.", "doubts": ["Some of these results are doubtful; see the notes after them."], "values": [{"quantity": "barrier, from the bound molecule to the highest saddle", "eV": {"r²SCAN+rVV10": 0.19, "HSE06-D3(BJ)": 0.2, "optB88-vdW": 0.22, "rev-vdW-DF2": 0.16, "ωB97M-V": 0.3}, "agreement": "The slab's 5 methods with dispersion span 0.14 eV, or 74% of r²SCAN+rVV10's value."}, {"quantity": "energy of the highest saddle, from the reactants apart", "eV": {"r²SCAN+rVV10": -2.23, "HSE06-D3(BJ)": -2.3, "optB88-vdW": -2.45, "rev-vdW-DF2": -1.86, "ωB97M-V": -2.28}, "agreement": "The slab's 5 methods with dispersion agree on the sign, and span 0.59 eV, or 26% of r²SCAN+rVV10's value."}, {"quantity": "reaction energy with all the products on the surface, from the reactants apart", "eV": {"r²SCAN+rVV10": -2.33, "HSE06-D3(BJ)": -2.42, "optB88-vdW": -2.56, "rev-vdW-DF2": -1.95, "ωB97M-V": -2.44}, "agreement": "The slab's 5 methods with dispersion agree on the sign, and span 0.61 eV, or 26% of r²SCAN+rVV10's value."}, {"quantity": "reaction energy with the by-product in the gas, from the reactants apart", "eV": {"r²SCAN+rVV10": -1.32, "HSE06-D3(BJ)": -1.55, "optB88-vdW": -1.53, "rev-vdW-DF2": -1.13, "ωB97M-V": -1.35}, "agreement": "The slab's 5 methods with dispersion agree on the sign, and span 0.42 eV, or 32% of r²SCAN+rVV10's value."}, {"quantity": "desorption energy of the by-product, which includes the surface's relaxation afterwards, with no barrier searched for", "eV": {"r²SCAN+rVV10": 1.01, "HSE06-D3(BJ)": 0.88, "optB88-vdW": 1.03, "rev-vdW-DF2": 0.82, "ωB97M-V": 1.09}, "agreement": "The slab's 5 methods with dispersion agree on the sign, and span 0.27 eV, or 27% of r²SCAN+rVV10's value."}], "notes": ["In the potential, 4 of the 46 paths that were found reached the product with no saddle."], "states": [{"state": "the path's start", "is": "a minimum", "energy_eV": -2.25, "lengths_Å": {"H98–O122": 1.58, "Hf103–O100": 2.1, "O97–H98": 1.03, "H101–O97": 0.97, "Hf103–O122": 2.05, "O100–H101": 3.75}, "bonded_neighbours_Å": {"O97": "H101 0.97, H98 1.03, Ta76 2.22", "H98": "O97 1.03", "O100": "Ta83 1.81, Hf103 2.10", "H101": "O97 0.97", "Hf103": "O136 1.94, O108 1.96, O122 2.05, O150 2.09, O100 2.10", "O122": "C119 1.45, Hf103 2.05"}, "bader_charges_e": {"O97": -1.26, "H98": 0.66, "O100": -1.18, "H101": 0.61, "Hf103": 2.69, "O122": -1.23, "sum over the atoms from the gas": 0.04}, "gap_eV": {"r²SCAN+rVV10": 2.74, "HSE06-D3(BJ)": 3.8}, "dipole_e_Å": 0.16}, {"state": "the saddle", "is": "a saddle", "energy_eV": -2.23, "lengths_Å": {"H98–O122": 1.29, "Hf103–O100": 2.08, "O97–H98": 1.16, "H101–O97": 0.97, "Hf103–O122": 2.11, "O100–H101": 3.68}, "angles_deg": {"O97–H98–O122": 171, "Hf103–O122–H98": 117, "O122–Hf103–O100": 82, "H101–O100–Hf103": 98}, "imaginary_wavenumber_per_cm": 286, "bonded_neighbours_Å": {"O97": "H101 0.97, H98 1.16, Ta76 2.14", "H98": "O97 1.16", "O100": "Ta83 1.82, Hf103 2.08", "H101": "O97 0.97", "Hf103": "O136 1.93, O108 1.96, O150 2.07, O100 2.08, O122 2.11", "O122": "C119 1.46, Hf103 2.11"}, "bader_charges_e": {"O97": -1.25, "H98": 0.65, "O100": -1.19, "H101": 0.6, "Hf103": 2.69, "O122": -1.22}, "gap_eV": {"r²SCAN+rVV10": 2.96, "HSE06-D3(BJ)": 4.02}, "dipole_e_Å": 0.3}, {"state": "the path's end", "is": "a minimum", "energy_eV": -2.33, "lengths_Å": {"H98–O122": 1.02, "Hf103–O100": 2.05, "O97–H98": 1.6, "H101–O97": 0.97, "Hf103–O122": 2.21, "O100–H101": 3.72}, "bonded_neighbours_Å": {"O97": "H101 0.97, Ta76 2.03", "H98": "O122 1.02", "O100": "Ta83 1.84, Hf103 2.05", "H101": "O97 0.97", "Hf103": "O136 1.92, O108 1.96, O150 2.05, O100 2.05, O122 2.21", "O122": "H98 1.02, C119 1.49, Hf103 2.21"}, "bader_charges_e": {"O97": -1.24, "H98": 0.66, "O100": -1.22, "H101": 0.59, "Hf103": 2.69, "O122": -1.22}, "gap_eV": {"r²SCAN+rVV10": 3.37, "HSE06-D3(BJ)": 4.46}, "dipole_e_Å": 0.55}, {"state": "the surface after the step", "is": "a minimum", "lengths_Å": {"Hf103–O100": 1.93, "H101–O97": 0.97, "O100–H101": 2.09}, "bonded_neighbours_Å": {"O97": "H101 0.97, Ta76 1.92", "O100": "Hf103 1.93, Ta83 1.94", "H101": "O97 0.97", "Hf103": "O136 1.91, O108 1.92, O100 1.93, O150 2.01"}, "bader_charges_e": {"O97": -1.19, "O100": -1.26, "H101": 0.61, "Hf103": 2.61}, "gap_eV": {"r²SCAN+rVV10": 3.75, "HSE06-D3(BJ)": 4.85}, "band_edges_from_the_vacuum_eV": {"r²SCAN+rVV10": {"highest_filled": -6.31, "lowest_empty": -2.56}, "HSE06-D3(BJ)": {"highest_filled": -7.07, "lowest_empty": -2.23}}, "dipole_e_Å": 0.58}, {"state": "the leaving gas", "is": "a molecule of C₄H₁₀O", "lengths_Å": {"H98–O122": 0.96}, "bonded_neighbours_Å": {"H98": "O122 0.96", "O122": "H98 0.96, C119 1.44"}, "bader_charges_e": {"H98": 0.55, "O122": -1.11}, "homo_lumo_gap_eV": {"r²SCAN+rVV10": 6.24, "HSE06-D3(BJ)": 6.83}}], "vibrations_at_its_top": {"method": "r²SCAN+rVV10, harmonic, with imaginary wavenumbers written as negative", "moving_atoms": "C16H39HfO6", "zero_point_energy_less_the_reactants_eV": 0.01, "wavenumbers_per_cm": [3756, 3135, 3131, 3131, 3113, 3112, 3110, 3109, 3108, 3105, 3104, 3103, 3101, 3099, 3098, 3095, 3093, 3091, 3091, 3089, 3087, 3080, 3076, 3074, 3073, 3036, 3026, 3024, 3019, 3017, 3017, 3016, 3012, 3005, 3003, 3000, 2996, 2911, 1646, 1517, 1510, 1505, 1502, 1500, 1494, 1492, 1490, 1490, 1487, 1486, 1483, 1482, 1476, 1476, 1472, 1470, 1468, 1466, 1463, 1460, 1459, 1458, 1457, 1413, 1403, 1401, 1397, 1386, 1380, 1378, 1374, 1372, 1370, 1369, 1367, 1333, 1265, 1257, 1252, 1249, 1248, 1245, 1244, 1239, 1229, 1212, 1203, 1194, 1189, 1055, 1048, 1045, 1043, 1041, 1041, 1040, 1039, 1030, 998, 967, 966, 950, 947, 946, 927, 923, 919, 913, 911, 910, 908, 905, 904, 876, 868, 845, 789, 788, 782, 766, 748, 564, 547, 537, 533, 485, 476, 472, 471, 469, 464, 457, 456, 442, 392, 373, 372, 367, 363, 354, 350, 332, 330, 320, 307, 306, 296, 296, 285, 281, 275, 269, 264, 263, 260, 258, 253, 235, 222, 221, 212, 208, 197, 184, 167, 152, 140, 133, 123, 111, 106, 96, 90, 87, 79, 77, 71, 60, 57, 52, 46, 41, 33, 30, 18, -271]}, "positions_Å": {"the saddle": "Ta76 1.73 5.89 13.90; Ta83 3.99 8.53 15.13; O97 2.61 5.11 15.70; H98 2.74 5.44 16.80; O100 3.29 7.94 16.70; H101 3.30 4.46 15.51; Hf103 3.27 7.56 18.74; C104 1.31 7.36 21.99; C105 2.82 7.57 21.95; C106 3.51 6.68 22.99; C107 3.14 9.05 22.22; O108 3.31 7.23 20.67; H109 0.90 7.68 22.95; H110 0.84 7.94 21.19; H111 1.06 6.31 21.84; H112 3.29 5.63 22.79; H113 3.16 6.92 24.00; H114 4.59 6.82 22.96; H115 4.21 9.22 22.20; H116 2.75 9.36 23.19; H117 2.67 9.66 21.45; C118 1.30 3.78 18.22; C119 2.70 4.25 18.62; C120 3.78 3.34 18.04; C121 2.82 4.28 20.13; O122 2.89 5.60 18.07; H123 1.18 3.73 17.14; H124 1.12 2.78 18.63; H125 0.55 4.46 18.62; H126 3.74 2.36 18.52; H127 3.67 3.17 16.97; H128 4.77 3.76 18.23; H129 3.80 4.62 20.45; H130 2.07 4.93 20.57; H131 2.66 3.26 20.51; C132 1.94 11.01 18.06; C133 1.00 9.85 18.35; C134 -0.02 10.24 19.42; C135 0.29 9.39 17.08; O136 1.77 8.77 18.88; H137 1.40 11.86 17.64; H138 2.44 11.34 18.98; H139 2.71 10.71 17.34; H140 0.48 10.55 20.34; H141 -0.67 9.40 19.65; H142 -0.64 11.07 19.06; H143 -0.29 10.22 16.66; H144 1.00 9.05 16.34; H145 -0.39 8.57 17.31; C146 6.20 6.34 18.96; C147 6.33 7.86 19.13; C148 7.52 8.35 18.32; C149 6.51 8.22 20.60; O150 5.13 8.48 18.62; H151 7.11 5.83 19.26; H152 5.39 5.96 19.59; H153 6.00 6.09 17.92; H154 8.43 7.84 18.64; H155 7.65 9.42 18.49; H156 7.38 8.16 17.25; H157 7.44 7.80 20.99; H158 5.67 7.85 21.18; H159 6.56 9.31 20.71", "the surface after the step": "Ta76 1.70 5.79 14.04; Ta83 4.01 8.51 15.02; O97 2.35 5.28 15.78; O100 3.35 7.90 16.75; H101 2.81 5.92 16.34; Hf103 3.24 8.56 18.56; C104 0.32 6.51 18.66; C105 1.38 6.21 19.73; C106 1.94 4.81 19.54; C107 0.81 6.39 21.13; O108 2.45 7.14 19.57; H109 -0.52 5.83 18.74; H110 -0.05 7.53 18.79; H111 0.74 6.41 17.66; H112 2.35 4.69 18.53; H113 1.16 4.06 19.68; H114 2.74 4.62 20.26; H115 1.58 6.22 21.88; H116 -0.01 5.70 21.30; H117 0.43 7.41 21.25; C132 1.73 12.37 17.84; C133 1.11 11.03 18.24; C134 0.24 11.19 19.48; C135 0.30 10.44 17.09; O136 2.17 10.14 18.56; H137 0.97 13.08 17.52; H138 2.29 12.79 18.67; H139 2.43 12.22 17.01; H140 0.83 11.59 20.31; H141 -0.17 10.23 19.78; H142 -0.59 11.87 19.28; H143 -0.47 11.15 16.76; H144 0.94 10.22 16.24; H145 -0.19 9.51 17.40; C146 5.87 6.62 18.93; C147 6.22 8.04 19.36; C148 7.53 8.47 18.70; C149 6.33 8.14 20.88; O150 5.18 8.94 18.93; H151 6.67 5.92 19.19; H152 4.95 6.28 19.41; H153 5.74 6.58 17.84; H154 8.35 7.85 19.05; H155 7.75 9.51 18.95; H156 7.47 8.35 17.62; H157 7.12 7.49 21.26; H158 5.38 7.84 21.34; H159 6.54 9.17 21.18"}, "notes_on_the_results": {"doubts": ["Another proposed path, which might be lower, came to nothing in DFT. The path has a hump, at which no saddle was found.", "In the saddle the molecule comes within 2.6 Å of its periodic image, so the values are those of a crowded layer."]}}, {"sort": "scission of its Hf–OtBu bond", "equation": "Hf(OtBu)₄ → Hf(OtBu)₃* + OtBu*", "reacting_bonds": {"where_the_path's_search_began": "with the molecule's Hf brought to an O atom bonded to two Ta, and its O to a Ta atom bonded to five O, across the bond between those", "bonds_to_form": ["Hf103–O68", "O150–Ta72"], "bonds_to_break": ["Hf103–O150"], "bonds_free_to_break_or_stay": ["O68–Ta72"]}, "outcome": "One saddle was found on the path.", "doubts": ["Some of these results are doubtful; see the notes after them."], "values": [{"quantity": "barrier, from the bound molecule to the highest saddle", "eV": {"r²SCAN+rVV10": 0.66, "HSE06-D3(BJ)": 0.75, "optB88-vdW": 0.7, "rev-vdW-DF2": 0.72, "ωB97M-V": 0.65}, "agreement": "The slab's 5 methods with dispersion span 0.10 eV, or 15% of r²SCAN+rVV10's value."}, {"quantity": "energy of the highest saddle, from the reactants apart", "eV": {"r²SCAN+rVV10": -1.76, "HSE06-D3(BJ)": -1.76, "optB88-vdW": -1.97, "rev-vdW-DF2": -1.3, "ωB97M-V": -1.93}, "agreement": "The slab's 5 methods with dispersion agree on the sign, and span 0.67 eV, or 38% of r²SCAN+rVV10's value."}, {"quantity": "reaction energy with all the products on the surface, from the reactants apart", "eV": {"r²SCAN+rVV10": -2.15, "HSE06-D3(BJ)": -2.15, "optB88-vdW": -2.42, "rev-vdW-DF2": -1.7, "ωB97M-V": -2.34}, "agreement": "The slab's 5 methods with dispersion agree on the sign, and span 0.72 eV, or 33% of r²SCAN+rVV10's value."}], "states": [{"state": "the saddle", "is": "a saddle", "energy_eV": -1.76, "lengths_Å": {"Hf103–O68": 2.36, "O150–Ta72": 1.98, "Hf103–O150": 2.82, "O68–Ta72": 2.09}, "angles_deg": {"O150–Hf103–O68": 56, "Ta72–O68–Hf103": 107, "Hf103–O150–Ta72": 94, "O68–Ta72–O150": 75}, "imaginary_wavenumber_per_cm": 67, "bonded_neighbours_Å": {"O68": "Ta77 1.91, Ta72 2.09, Hf103 2.36", "Ta72": "O82 1.92, O66 1.95, O56 1.97, O150 1.98, O68 2.09, O63 2.10", "Hf103": "O122 1.91, O108 1.91, O136 1.98, O94 2.21, O68 2.36", "O150": "C147 1.46, Ta72 1.98"}, "bader_charges_e": {"O68": -1.26, "Ta72": 3.03, "Hf103": 2.66, "O150": -1.19, "sum over the atoms from the gas": 0.21}, "gap_eV": {"r²SCAN+rVV10": 3.54, "HSE06-D3(BJ)": 4.63}, "dipole_e_Å": 0.57, "other_bonds_since_the_reactants": "O94–Hf103 formed"}, {"state": "the path's end", "is": "a minimum", "energy_eV": -2.15, "lengths_Å": {"Hf103–O68": 2.32, "O150–Ta72": 1.88, "Hf103–O150": 4.04, "O68–Ta72": 2.09}, "bonded_neighbours_Å": {"O68": "Ta77 1.95, Ta72 2.09, Hf103 2.32", "Ta72": "O150 1.88, O82 1.91, O66 2.02, O56 2.02, O63 2.09, O68 2.09", "Hf103": "O122 1.91, O108 1.92, O136 1.94, O94 2.26, O68 2.32, O79 2.54", "O150": "C147 1.44, Ta72 1.88"}, "bader_charges_e": {"O68": -1.28, "Ta72": 3.05, "Hf103": 2.66, "O150": -1.15, "sum over the atoms from the gas": 0.28}, "gap_eV": {"r²SCAN+rVV10": 3.39, "HSE06-D3(BJ)": 4.45}, "dipole_e_Å": 0.48, "other_bonds_since_the_reactants": "O79–Hf103 and O94–Hf103 formed"}], "notes_on_the_results": {"doubts": ["In the saddle the molecule comes within 2.4 Å of its periodic image, so the values are those of a crowded layer."]}}], "rates": {"about": "Rates are by transition-state theory, from each named method's energies on r²SCAN+rVV10's structures, with a value for each temperature. The spread is the range of the methods' logarithms. rev-vdW-DF2 and optB88-vdW are close kin, so their agreement shows little. Gases are ideal, with their translation, rigid rotation, symmetry number and spin. Calculated vibrations are r²SCAN+rVV10's harmonic ones, of the whole molecule and of the surface's light atoms that it engages. A small imaginary one counts as real, and any under 50 cm⁻¹ is raised to that. Estimated vibrations come from a rule of ours, which turns a gas's rigid motions into soft vibrations and is fitted to calculated ones, so their prefactors are only typical ones. On 919 calculated states, most of them outside that fit, it misses the free energy's thermal part by 12% on average (about 13-fold in a rate at 280 °C), and by far more with bulky ligands, so it's shifted to match a like calculated state where there is one. Every site is taken to cover 0.2 nm², to match the calculated one, to ignore its neighbours and to trap each molecule that strikes it while it's empty. Desorption follows from that by detailed balance. “At once” marks a constant over kT/h, about 10¹³ s⁻¹, where this theory fails and no spread is given. A reaction's rate is how fast an unreacted site is converted for good, if that were its only reaction. A product can fall back until its by-product leaves, or until a further step uses it up, which is assumed to take a second. Only the time that a site spends unreacted is counted, so a rate can exceed that step's. The rate includes the wait for a molecule, so it can't exceed the collisions, and methods that all reach that limit may still differ on the barrier. Tunnelling, other conformers and a weakly bound molecule's free gliding are left out, so the spread isn't the whole error. These are single steps on an ideal face, and not rates of growth.", "celsius": [150, 250, 350, 450], "gas_pressure_Pa": 10, "log10_collisions_with_a_site_per_second": [4.1, 4.0, 4.0, 4.0], "the_whole_molecule": {"vibrations": "calculated", "entropy_of_adsorption_J_per_mol_K_at_250_C_and_1_bar": -272, "desorption": {"log10_prefactor_per_second_at_250_C": 22.0, "arrhenius_activation_energy_eV_at_250_C": {"r²SCAN+rVV10": 2.3, "rev-vdW-DF2": 1.9, "optB88-vdW": 2.56, "HSE06-D3(BJ)": 2.39, "ωB97M-V": 2.46}, "log10_rate_constant_per_second": {"r²SCAN+rVV10": [-5.4, -0.2, 3.4, 5.9], "rev-vdW-DF2": [-0.7, 3.7, 6.6, 8.7], "optB88-vdW": [-8.5, -2.6, 1.3, 4.1], "HSE06-D3(BJ)": [-6.5, -1.0, 2.7, 5.3], "ωB97M-V": [-7.4, -1.7, 2.1, 4.8], "spread": [7.8, 6.3, 5.3, 4.6]}}, "log10_share_of_sites_taken_if_it_did_not_react": {"r²SCAN+rVV10": [0.0, 0.0, -0.1, -2.0], "rev-vdW-DF2": [0.0, -0.2, -2.6, -4.7], "optB88-vdW": [0.0, 0.0, 0.0, -0.4], "HSE06-D3(BJ)": [0.0, 0.0, 0.0, -1.4], "ωB97M-V": [0.0, 0.0, 0.0, -0.9], "spread": [0.0, 0.2, 2.6, 4.3]}}, "reactions": [{"equation": "O–H* + Hf(OtBu)₄ → O–Hf(OtBu)₃* + tBuOH", "vibrations": "calculated", "over_its_transition_state_from_the_bound_molecule": {"log10_prefactor_per_second_at_250_C": 11.8, "arrhenius_activation_energy_eV_at_250_C": {"r²SCAN+rVV10": 0.08, "rev-vdW-DF2": 0.05, "optB88-vdW": 0.11, "HSE06-D3(BJ)": 0.09, "ωB97M-V": 0.19}, "log10_rate_constant_per_second": {"r²SCAN+rVV10": [10.9, 11.1, 11.2, 11.3], "rev-vdW-DF2": [11.3, 11.4, 11.5, 11.5], "optB88-vdW": [10.5, 10.8, 11.0, 11.1], "HSE06-D3(BJ)": [10.8, 11.0, 11.1, 11.2], "ωB97M-V": [9.6, 10.0, 10.3, 10.5], "spread": [1.7, 1.4, 1.2, 1.0]}}, "log10_reverse_rate_constant_per_second": {"r²SCAN+rVV10": [12.8, 12.8, 12.8, 12.8], "rev-vdW-DF2": [12.9, 12.9, 12.9, 12.9], "optB88-vdW": [12.7, 12.7, 12.8, 12.8], "HSE06-D3(BJ)": [12.6, 12.7, 12.7, 12.7], "ωB97M-V": [12.1, 12.3, 12.4, 12.5], "spread": [0.8, 0.6, 0.5, 0.4]}, "desorption_of_its_by_product": {"log10_prefactor_per_second_at_250_C": 19.1, "arrhenius_activation_energy_eV_at_250_C": {"r²SCAN+rVV10": 0.92, "rev-vdW-DF2": 0.74, "optB88-vdW": 0.94, "HSE06-D3(BJ)": 0.79, "ωB97M-V": 1.0}, "log10_rate_constant_per_second": {"r²SCAN+rVV10": [8.1, 10.2, 11.6, 12.6], "rev-vdW-DF2": [10.3, 12.0, "at once", "at once"], "optB88-vdW": [7.8, 10.0, 11.5, 12.5], "HSE06-D3(BJ)": [9.7, 11.5, 12.7, "at once"], "ωB97M-V": [7.2, 9.5, 11.0, 12.1], "spread": [3.1, 2.5, null, null]}}, "log10_chance_that_a_colliding_molecule_reacts_before_it_leaves": {"r²SCAN+rVV10": [0.0, 0.0, 0.0, 0.0], "rev-vdW-DF2": [0.0, 0.0, 0.0, 0.0], "optB88-vdW": [0.0, 0.0, 0.0, 0.0], "HSE06-D3(BJ)": [0.0, 0.0, 0.0, 0.0], "ωB97M-V": [0.0, 0.0, 0.0, 0.0], "spread": [0.0, 0.0, 0.0, 0.0]}, "log10_rate_per_site_per_second_if_it_were_the_only_reaction": {"r²SCAN+rVV10": [4.1, 4.0, 4.0, 4.0], "rev-vdW-DF2": [4.1, 4.0, 4.0, 4.0], "optB88-vdW": [4.1, 4.0, 4.0, 4.0], "HSE06-D3(BJ)": [4.1, 4.0, 4.0, 4.0], "ωB97M-V": [4.0, 4.0, 4.0, 4.0], "spread": [0.1, 0.0, 0.0, 0.0]}}, {"equation": "Hf(OtBu)₄ → Hf(OtBu)₃* + OtBu*", "note": "By r²SCAN+rVV10 at 150 °C its product mostly falls back, so its rate rests on the assumed further step, and would be higher if that is quicker.", "vibrations": "calculated and estimated", "over_its_transition_state_from_the_bound_molecule": {"log10_prefactor_per_second_at_250_C": 10.6, "log10_rate_constant_per_second": {"r²SCAN+rVV10": [2.9, 4.4, 5.4, 6.1], "rev-vdW-DF2": [2.2, 3.8, 4.9, 5.7], "optB88-vdW": [2.3, 3.9, 5.0, 5.8], "HSE06-D3(BJ)": [1.8, 3.5, 4.6, 5.4], "ωB97M-V": [3.0, 4.4, 5.4, 6.1], "spread": [1.2, 0.9, 0.8, 0.7]}}, "log10_rate_per_site_per_second_if_it_were_the_only_reaction": {"r²SCAN+rVV10": [-5.1, -4.6, -4.4, -6.0], "rev-vdW-DF2": [-5.7, -5.2, -7.3, -9.1], "optB88-vdW": [-4.9, -4.5, -4.2, -4.3], "HSE06-D3(BJ)": [-6.2, -5.5, -5.0, -6.0], "ωB97M-V": [-4.8, -4.3, -4.0, -4.7], "spread": [1.4, 1.2, 3.3, 4.8]}}]}, "notes_on_the_results": {"doubts": ["The bound molecule comes within 2.8 Å of its periodic image, so its energy includes that contact."]}, "run_times": ["placing of the adsorbate's starts, by geometry alone: 10 s on 4 vCPUs (AMD EPYC).", "relaxations with a learned potential, and not DFT, 2 runs (159 atoms): 7 to 52 s each on one shared H100.", "anneals by molecular dynamics, and relaxations with a learned potential, and not DFT, 3 runs (144 to 159 atoms): 21 to 79 s each on one shared H100.", "search for poses with the learned potential PET-MAD-S 1.6.0 and D3 (159 atoms): 2,650 s on 16 vCPUs (AMD EPYC).", "r²SCAN+rVV10 relaxation, with the learned potential PET-MAD choosing the steps, 13 runs (102 to 159 atoms): 52 to 253 s each on 16 vCPUs (AMD EPYC, Intel Xeon).", "r²SCAN+rVV10 single point, with a search for lower electronic states, 14 runs (102 to 159 atoms): 98 to 344 s each on 16 vCPUs (AMD EPYC, Intel Xeon).", "r²SCAN+rVV10 relaxation of a molecule in the DFT code, with the learned potential PET-MAD choosing the steps (57 atoms): 172 s on 16 vCPUs (AMD EPYC).", "r²SCAN+rVV10 single point of a molecule in the DFT code, with a search for lower electronic states (57 atoms): 72 s on 16 vCPUs (AMD EPYC).", "search for the step's paths with the learned potential PET-MAD and D3(BJ), 2 runs (159 atoms): 8,683 to 11,110 s each on 16 vCPUs (AMD EPYC, Intel Xeon).", "first guesses at the step's saddles with the learned potential PET-MAD and D3(BJ), 2 runs (159 atoms): 1,194 to 2,216 s each on 16 vCPUs (AMD EPYC).", "searches for saddles and their ends with a learned potential, and not DFT, 6 runs (159 atoms): 40 to 428 s each on one shared H100.", "turning groups about their bonds, with no energies, 2 runs: 3 to 4 s each on 4 vCPUs (Intel Xeon).", "checks of the proposed structures with the learned potential PET-MAD and D3(BJ), 2 runs (159 atoms): 630 to 1,904 s each on 8 vCPUs (AMD EPYC).", "r²SCAN+rVV10 search for saddles and their ends in the DFT code, with the learned potential PET-MAD choosing the steps, 2 runs (159 atoms): 2,778 to 3,147 s each on 32 vCPUs (AMD EPYC, Intel Xeon).", "r²SCAN+rVV10 relaxation of a molecule in the DFT code, with the learned potential PET-MAD choosing the steps (15 atoms): 59 s on 8 vCPUs (Intel Xeon).", "r²SCAN+rVV10 single point of a molecule in the DFT code, with a search for lower electronic states (15 atoms): 60 s on 8 vCPUs (Intel Xeon).", "rev-vdW-DF2 single point of a molecule in the DFT code, with a search for lower electronic states (57 atoms): 38 s on 16 vCPUs (AMD EPYC).", "optB88-vdW single point of a molecule in the DFT code, with a search for lower electronic states (57 atoms): 37 s on 16 vCPUs (AMD EPYC).", "HSE06-D3(BJ) single point of a molecule in the DFT code, with a search for lower electronic states (57 atoms): 13 s on one H200.", "ωB97M-V single point of a molecule in the DFT code, with a search for lower electronic states (57 atoms): 29 s on one H200.", "rev-vdW-DF2 single point of a molecule in the DFT code, with a search for lower electronic states (15 atoms): 25 s on 8 vCPUs (AMD EPYC).", "optB88-vdW single point of a molecule in the DFT code, with a search for lower electronic states (15 atoms): 25 s on 8 vCPUs (AMD EPYC).", "HSE06-D3(BJ) single point of a molecule in the DFT code, with a search for lower electronic states (15 atoms): 31 s on 8 vCPUs (AMD EPYC).", "ωB97M-V single point of a molecule in the DFT code, with a search for lower electronic states (15 atoms): 68 s on 8 vCPUs (AMD EPYC).", "rev-vdW-DF2 single point, with a search for lower electronic states, 2 runs (102 to 159 atoms): 52 to 227 s each on 16 vCPUs (AMD EPYC, Intel Xeon).", "optB88-vdW single point, with a search for lower electronic states, 2 runs (102 to 159 atoms): 84 to 220 s each on 16 vCPUs (Intel Xeon).", "HSE06-D3(BJ) single point, with a search for lower electronic states (102 atoms): 20 s on one H200.", "ωB97M-V single point, with a search for lower electronic states (102 atoms): 54 s on one H200.", "rev-vdW-DF2 single points on 4 structures in the DFT code, with a search for lower electronic states (159 atoms): 272 s on 16 vCPUs (AMD EPYC).", "optB88-vdW single points on 4 structures in the DFT code, with a search for lower electronic states (159 atoms): 1,305 s on 16 vCPUs (Intel Xeon).", "HSE06-D3(BJ) single points on 4 structures in the DFT code, with a search for lower electronic states (159 atoms): 2,069 s on 16 vCPUs (AMD EPYC).", "ωB97M-V single points on 4 structures in the DFT code, with a search for lower electronic states (159 atoms): 29,799 s on 16 vCPUs (Intel Xeon).", "rev-vdW-DF2 single points on 3 structures in the DFT code, with a search for lower electronic states (159 atoms): 336 s on 16 vCPUs (Intel Xeon).", "optB88-vdW single points on 3 structures in the DFT code, with a search for lower electronic states (159 atoms): 589 s on 16 vCPUs (Intel Xeon).", "HSE06-D3(BJ) single points on 3 structures in the DFT code, with a search for lower electronic states (159 atoms): 5,249 s on 16 vCPUs (Intel Xeon).", "ωB97M-V single points on 3 structures in the DFT code, with a search for lower electronic states (159 atoms): 5,807 s on 16 vCPUs (AMD EPYC).", "r²SCAN+rVV10 force constants by finite differences in the DFT code, 30 runs (57 to 159 atoms): 172 to 4,803 s each on 16 vCPUs (AMD EPYC, Intel Xeon).", "HSE06-D3(BJ) single point, with a search for lower electronic states (159 atoms): 1,389 s on 16 vCPUs (Intel Xeon).", "ωB97M-V single point, with a search for lower electronic states (159 atoms): 5,920 s on 16 vCPUs (Intel Xeon).", "r²SCAN+rVV10 force constants by finite differences in the DFT code (15 atoms): 902 s on 8 vCPUs (Intel Xeon)."]}